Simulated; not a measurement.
{"formula": "Ba2ZnSb2", "space_group": "Ibam", "property": "point defect", "of": {"defect": "Zn on Sb's site"}, "method": {"name": "HSE06 supercell at one k-point, with the atoms held where r²SCAN+rVV10 left them after a search in PBEsol, and corrected for its size", "program": "VASP 6.6.1, with our DFT code for the band gap and the permittivities, and pydefect 0.10.1 for the correction", "known_error": "This sort of defect wasn't checked systematically, but donors' levels deeper than 0.1 eV were 0.3 eV from measured ones on average, and anion vacancies' 0.5 eV."}, "notes": ["Charges from +3 to −3 were calculated, in a supercell of 50 atoms whose images lie 13.1 Å apart. There, at one mean-value k-point, away from Γ, VASP relaxed 23 defect structures with PBEsol, and then, with r²SCAN+rVV10, the best at each charge that the defect held. A relaxation stops, often at its first step in the second functional, once it is predicted to gain under 4 meV more in the first or 8 meV in the second, and that gain is counted. One that runs out of steps may have up to 50 meV left. The size correction (after Kumagai and Oba) uses a static permittivity of 16 to 23 by axis.", "Only the nearest neighbours are listed, so longer bonds may be left out.", "The remaining notes are on the crystal's structure and ground state.", "Without spin–orbit coupling, a narrow gap in r²SCAN+rVV10 of a compound of Sb, Te, Hg or Tl can be too wide as well as too narrow.", "With spin–orbit coupling a gap in r²SCAN+rVV10 is usually too narrow, so it needn't be nearer the real one than the gap without."], "caution": "Some of these results are doubtful; see the notes after them.", "structure": {"cell": {"a": 7.197, "b": 14.161, "c": 6.966}, "sites": [["Ba", "8j", 0.2038, 0.3632, 0], ["Zn", "4a", 0, 0, 0.25], ["Sb", "8j", 0.2054, 0.1104, 0]], "relaxed_in": "r²SCAN+rVV10", "starting_structure": "a measured one from the Crystallography Open Database"}, "values": {"host_band_gap_eV": 0.8, "stable_charges": [2, 1, 0, -1], "transition_levels": [{"charges": "+2/+1", "above_valence_band_eV": 0.12, "below_conduction_band_eV": 0.68}, {"charges": "+1/0", "above_valence_band_eV": 0.57, "below_conduction_band_eV": 0.23}, {"charges": "0/-1", "above_valence_band_eV": 0.69, "below_conduction_band_eV": 0.11}]}, "ground_state": {"method": "r²SCAN+rVV10", "program": "our DFT code", "energy_above_hull_meV_per_atom": 0, "magnetic_order": "none"}, "notes_on_the_results": {"notes": ["VASP then ran HSE06 on six of the defect's structures and on the perfect cell, with the atoms held. Those are the states that were stable in r²SCAN or might become so, and the hybrid hasn't tested any other charge. The valence-band top is the perfect cell's highest level, moved by r²SCAN's step from its k-point to the true top, and the gap of 0.8 eV is HSE06's by our DFT code. These values leave out spin–orbit coupling, which narrows the ground state's gap by 0.20 eV.", "As the Fermi level rises through the gap, the defect's charge goes from +2 to +1, then 0, then −1. (+2/+1) lies 0.12 eV above the valence-band top and 0.68 eV below the conduction-band bottom. (+1/0) lies 0.57 eV above the valence-band top and 0.23 eV below the conduction-band bottom. (0/−1) lies 0.69 eV above the valence-band top and 0.11 eV below the conduction-band bottom.", "Counting from the valence-band top, the study from r²SCAN+rVV10's energies, in the same gap, has (+2/+1) at 0.12 eV; (+1/0) at 0.46 eV; (0/−1) at 0.62 eV.", "At a charge of −1, it has 2 Zn at 2.60 Å and 6 Ba at 3.44 to 3.65 Å, where Sb had 2 Zn at 2.77 Å and 6 Ba at 3.56 to 3.63 Å. At a charge of 0, with one unpaired electron and 70% of the atoms' spin on three Zn and four Sb, it has 2 Zn at 2.62 to 2.66 Å and 6 Ba at 3.56 to 3.69 Å, where Sb had 2 Zn at 2.77 Å and 6 Ba at 3.56 to 3.63 Å. At a charge of +1, it has 2 Zn at 2.67 Å and 6 Ba at 3.57 to 3.74 Å, where Sb had 2 Zn at 2.77 Å and 6 Ba at 3.56 to 3.63 Å. At a charge of +2, with one unpaired electron and 44% of the atoms' spin on one Zn and one Sb, it has 2 Zn at 2.67 Å and 6 Ba at 3.59 to 3.80 Å, where Sb had 2 Zn at 2.77 Å and 6 Ba at 3.56 to 3.63 Å.", "That near the valence-band top, and at so high a charge, (+2/+1) may not lie in the gap at all, given the error of the correction for the cell's size. Not every starting structure settled in the search for a distortion that traps an electron at a charge of +1, so a lower state at a charge of 0 may have been missed.", "In r²SCAN another spin lay about as low at a charge of +1. The hybrid wasn't run with that spin, so such a charge may be more stable than it seems here.", "The charge 0 is stable by only 0.06 eV, which is within this method's error, so it may not be stable at all. The level (0/−1) lies so near the conduction-band bottom that the charge −1 may not be stable."]}, "run_times": {"this_property": ["Our DFT code, r²SCAN single point, 2 runs (10 atoms): 12 s (32 k-points) and 15 s (128 k-points) on 4 vCPUs (AMD EPYC).", "Our DFT code, r²SCAN single point with band energies (10 atoms, 72 k-points, bands at 80 k-points): 10 s on 16 vCPUs (AMD EPYC).", "Our DFT code, r²SCAN single point with band energies, 2 runs (10 atoms): 9 s (48 k-points, bands at 4 k-points) and 18 s (72 k-points, bands at 22 k-points) on 4 vCPUs.", "Our DFT code, HSE06 single point with band energies (10 atoms, 48 k-points, bands at 2 k-points): 3.6 min on 16 vCPUs (AMD EPYC).", "Our DFT code, r²SCAN DFPT Γ-point phonons, permittivity and Born charges with their ground state (10 atoms, 128 k-points, further k-points of its own for the field's response): 8.3 min on 4 vCPUs (Intel Xeon 6975P-C).", "pydefect, finite-size charge corrections, 31 runs: 2 to 4 s each on 4 vCPUs, summing to 81 s.", "Its runs, timed or not, include those on the perfect crystal, and the semilocal search for the defect's structures."]}}